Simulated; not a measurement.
{"series": "Conductors on both sides of about 7.5 C atoms per nm²", "what_changes": "the conductor", "about": "These values are gathered from the members' own records, and the series may have further members that aren't given here. A pair of members is compared in the methods that have both. The methods disagree on it if two put it in opposite orders, each by more than any stated margin, and it's otherwise too close to tell if one is within that margin. Signs are counted likewise. A percentage is null where the mean size is within the margin. Agreement between methods doesn't show that they're right.", "quantities": [{"quantity": "the specific resistance at 300 K, in fΩ m²", "methods_and_checks": [{"for": ["Cu(001)", "Cu(111)", "Al(111)", "Al-terminated CuAl2(110)", "Al3Sc(111)", "C54 TiSi2(001)", "CoAl(110)", "CoSi(001)", "Ir(001)", "Ir(111)", "IrAl(110)", "Mo(001)", "Mo(110)", "MoSi2(110)", "NiAl(110)", "NiSi(010)", "Rh(001)", "Rh(111)", "RhAl(110)", "Ru(0001)", "Ru(10-10)", "RuAl(110)", "Si-terminated CoSi2(111)", "Si-terminated NiSi2(111)", "W(001)", "W(110)", "WSi2(110)"], "about": "Landauer transmission at zero bias between perfect leads, by plane-wave DFT, with every method on one structure. The value is 1/G − (1/G₁ + 1/G₂)/2, where G₁ and G₂ are the ballistic conductances of the two leads alone. A join with foreign atoms is in the lowest form that was found with the conductors' faces free to rearrange, and not as a process would leave it. Leads of one conductor are aligned or twinned, so their clean join has no ordinary grain boundary and little or no resistance, whereas two conductors' has its own. Its values can differ twofold between nearly tied forms, or between repeats. This method missed its lab check. On sharp joins of 27 pairs of elemental metals, the main method differed from the resistances measured in cold, mostly sputtered multilayers by a factor of 1.8 on average, with 16 too high, and several off by over threefold. A magnet counted by a quarter of the sum of its two spins' resistances. Without the 4 pairs that mix most in those samples the mean factor was 1.6. Where two pairs' measurements differ by over 75%, it ordered them rightly 83% of the time. Through a layer of h-BN it was many orders of magnitude under the one measurement, whose transferred sheet may not have been in clean contact. We found no usable measurement for a conducting liner, a residue or a compound's join."}, {"for": ["Co(0001)"], "about": "Landauer transmission at zero bias between perfect leads, by plane-wave DFT, with every method on one structure. The value is 1/G − (1/G₁ + 1/G₂)/2, where G₁ and G₂ are the ballistic conductances of the two leads alone. In a magnet each spin's resistance is found alone, and the two are combined in parallel. A join with foreign atoms is in the lowest form that was found with the conductors' faces free to rearrange, and not as a process would leave it. Leads of one conductor are aligned or twinned, so their clean join has no ordinary grain boundary and little or no resistance, whereas two conductors' has its own. Its values can differ twofold between nearly tied forms, or between repeats. This method missed its lab check. On sharp joins of 27 pairs of elemental metals, the main method differed from the resistances measured in cold, mostly sputtered multilayers by a factor of 1.8 on average, with 16 too high, and several off by over threefold. A magnet counted by a quarter of the sum of its two spins' resistances. Without the 4 pairs that mix most in those samples the mean factor was 1.6. Where two pairs' measurements differ by over 75%, it ordered them rightly 83% of the time. Through a layer of h-BN it was many orders of magnitude under the one measurement, whose transferred sheet may not have been in clean contact. We found no usable measurement for a conducting liner, a residue or a compound's join."}], "members": [{"member": "Cu(001)", "note": "It has 7.0 per nm². From the bottom up, the repeat's layers of atoms around the C are 9 Cu / 9 Cu / 7 Cu + 4 C / 9 Cu / 9 Cu, with 1.8, 1.8, 1.8 and 1.8 Å between their mean heights. Those foreign atoms have 3 bonds to each other. The plane there that the fewest bonds between the leads' atoms cross has 77% as many as in the lower crystal, counting a bond as fading from 2.6 to 2.91 Å. Other forms, in r²SCAN: 0.58 (0.04 J/m² higher) and 0.499 (0.07 J/m² higher).", "r²SCAN": 0.497, "PBEsol": 0.491, "LAK": 0.506}, {"member": "Cu(111)", "note": "It has 7.5 per nm². From the bottom up, the repeat's layers of atoms around the C are 12 Cu / 12 Cu / 10 Cu + 5 C (over 1.3 Å) / 12 Cu / 12 Cu, with 2.1, 2.1, 2.2 and 2.1 Å between their mean heights. Those foreign atoms have 4 bonds to each other. The plane there that the fewest bonds between the leads' atoms cross has 76% as many as in the lower crystal, counting a bond as fading from 2.6 to 2.91 Å. Other forms, in r²SCAN: 0.557 (0.01 J/m² higher) and 0.566 (0.01 J/m² higher).", "r²SCAN": 0.567, "PBEsol": 0.557, "LAK": 0.581}, {"member": "Al(111)", "note": "It has 8.0 per nm². From the bottom up, the repeat's layers of atoms around the C are 9 Al / 9 Al / 5 C / 9 Al / 9 Al, with 2.3, 1.2, 1.2 and 2.3 Å between their mean heights. The plane there that the fewest bonds between the leads' atoms cross has 86% as many as in the lower crystal, counting a bond as fading from 2.91 to 3.25 Å. Other forms, in r²SCAN: 0.603 (0.00 J/m² higher) and 0.575 (0.06 J/m² higher).", "r²SCAN": 0.605, "PBEsol": 0.553, "LAK": 0.621}, {"member": "Al-terminated CuAl2(110)", "note": "It has 8.2 per nm². From the bottom up, the repeat's layers of atoms around the C are 3 Al / 6 Cu + 3 Al (over 1.1 Å) / 5 Al + 2 C + 1 Cu (over 1.2 Å) / 5 Al + 3 C (over 0.8 Å) / 1 Cu / 3 Al / 6 Cu + 3 Al (over 1.2 Å), with 1.1, 2.1, 1.6, 1.1, 0.6 and 1.1 Å between their mean heights. The plane there that the fewest bonds between the leads' atoms cross has 53% as many as in the lower crystal, counting a bond as fading from 2.63 to 2.94 Å. Other forms, in r²SCAN: 2.91 (0.01 J/m² higher) and 2.52 (0.03 J/m² higher).", "r²SCAN": 2.87, "PBEsol": 2.56, "LAK": 2.96}, {"member": "Al3Sc(111)", "note": "It has 8.1 per nm². From the bottom up, the repeat's layers of atoms around the C are 9 Al + 3 Sc / 9 Al + 3 Sc / 7 C / 9 Al + 3 Sc / 9 Al + 3 Sc, with 2.5, 1.2, 1.2 and 2.5 Å between their mean heights. The plane there that the fewest bonds between the leads' atoms cross has 85% as many as in the lower crystal, counting a bond as fading from 2.98 to 3.32 Å. Other forms, in r²SCAN: 1.77 (0.00 J/m² higher) and 2.34 (0.05 J/m² higher).", "r²SCAN": 1.93, "PBEsol": 1.98, "LAK": 1.91}, {"member": "C54 TiSi2(001)", "note": "It has 6.8 per nm². From the bottom up, the repeat's layers of atoms around the C are 6 Si + 3 Ti / 6 Si + 3 Ti / 3 C / 1 C / 6 Si + 3 Ti / 6 Si + 3 Ti, with 2.2, 0.9, 0.7, 0.9 and 2.2 Å between their mean heights. The plane there that the fewest bonds between the leads' atoms cross has 7% as many as in the lower crystal, counting a bond as fading from 2.62 to 2.93 Å. Other forms, in r²SCAN: 3.74 (0.00 J/m² higher) and 2.25 (0.04 J/m² higher).", "r²SCAN": 2.9, "PBEsol": 2.8, "LAK": 2.88}, {"member": "Co(0001)"}, {"member": "CoAl(110)"}, {"member": "CoSi(001)", "note": "It has 7.8 per nm². From the bottom up, the repeat's layers of atoms around the C are 4 Co + 4 Si / 4 Co + 4 Si / 4 Co + 4 Si / 6 Co + 6 Si + 4 C (over 1.1 Å) / 3 Co + 3 Si + 2 C / 4 Co + 4 Si / 4 Co + 4 Si / 4 Co + 4 Si, with 1.4, 0.9, 1.8, 1.7, 0.9, 1.3 and 0.9 Å between their mean heights. Those foreign atoms have 5 bonds to each other. The plane there that the fewest bonds between the leads' atoms cross has 66% as many as in the lower crystal, counting a bond as fading from 2.36 to 2.64 Å. r²SCAN's resistance is with spin, and with moments of up to 0.3 μB at or near the join. Without spin the same structure has 49 fΩ m² (within 1%), though that slab has about 15 Å of each crystal, k-points that span 57 Å and Fermi–Dirac occupations at 300 K. PBEsol and LDA lost those moments, which may be an artefact of r²SCAN, so the value without spin is the one to compare across methods. In r²SCAN, PBEsol and LDA: a crystal has few channels. In r²SCAN, PBEsol and LDA: the program recommends a higher cutoff, though in four stacks with CoSi one that was 1.6 times as high changed PBEsol's resistance by under 0.3%. In PBEsol and LDA: some or all of the moments that the run started with faded. The largest moment between the leads is 0.3 μB in r²SCAN, 0.0 μB in PBEsol and 0.0 μB in LDA. Other forms, in r²SCAN: 52.9 (0.03 J/m² higher) and 40.5 (0.03 J/m² higher, and with no moments, and with about 15 Å of each crystal, k-points that span 57 Å and Fermi–Dirac occupations at 300 K).", "r²SCAN": 48.7, "PBEsol": 42.3, "LDA": 41.0}, {"member": "Ir(001)", "note": "It has 6.8 per nm². From the bottom up, the repeat's layers of atoms around the C are 8 Ir / 8 Ir / 6 Ir + 4 C (over 1.0 Å) / 8 Ir / 8 Ir, with 1.9, 1.9, 1.9 and 1.9 Å between their mean heights. Those foreign atoms have 3 bonds to each other. The plane there that the fewest bonds between the leads' atoms cross has 75% as many as in the lower crystal, counting a bond as fading from 2.8 to 3.13 Å. Other forms, in r²SCAN: 0.391 (0.06 J/m² higher) and 0.342 (0.08 J/m² higher).", "r²SCAN": 0.265, "PBEsol": 0.263, "LAK": 0.271, "PBEsol+SOC": 0.294}, {"member": "Ir(111)", "note": "It has 6.9 per nm². From the bottom up, the repeat's layers of atoms around the C are 9 Ir / 9 Ir / 4 C / 9 Ir / 9 Ir, with 2.2, 1.4, 1.4 and 2.2 Å between their mean heights. The plane there that the fewest bonds between the leads' atoms cross has 33% as many as in the lower crystal, counting a bond as fading from 2.8 to 3.13 Å. Other forms, in r²SCAN: 0.574 (0.01 J/m² higher) and 0.654 (0.02 J/m² higher).", "r²SCAN": 0.619, "PBEsol": 0.566, "LAK": 0.677, "PBEsol+SOC": 0.648}, {"member": "IrAl(110)", "note": "It has 7.9 per nm². From the bottom up, the repeat's layers of atoms around the C are 5 Al + 5 Ir / 5 Ir + 4 Al / 5 C + 4 Al + 3 Ir (over 1.5 Å) / 5 Al + 5 Ir / 5 Al + 5 Ir, with 2.1, 2.0, 2.2 and 2.1 Å between their mean heights. Those foreign atoms have 4 bonds to each other. The plane there that the fewest bonds between the leads' atoms cross has 73% as many as in the lower crystal, counting a bond as fading from 2.67 to 2.98 Å. Other forms, in r²SCAN: 4.44 (0.02 J/m² higher) and 4.84 (0.05 J/m² higher).", "r²SCAN": 6.0, "PBEsol": 5.34, "LAK": 7.5, "PBEsol+SOC": 6.45}, {"member": "Mo(001)", "note": "It has 6.7 per nm². From the bottom up, the repeat's layers of atoms around the C are 6 Mo / 6 Mo / 6 Mo + 3 C / 6 Mo + 1 C / 6 Mo / 6 Mo, with 1.5, 1.8, 1.9, 1.6 and 1.6 Å between their mean heights. The plane there that the fewest bonds between the leads' atoms cross has 60% as many as in the lower crystal, counting a bond as fading from 2.81 to 3.14 Å. Other forms, in r²SCAN: 0.929 (0.02 J/m² higher) and 0.828 (0.03 J/m² higher).", "r²SCAN": 0.948, "PBEsol": 0.906, "LAK": 1.01}, {"member": "Mo(110)", "note": "It has 7.1 per nm². From the bottom up, the repeat's layers of atoms around the C are 8 Mo / 8 Mo / 4 C / 8 Mo / 8 Mo, with 2.3, 1.3, 1.3 and 2.3 Å between their mean heights. The plane there that the fewest bonds between the leads' atoms cross has 41% as many as in the lower crystal, counting a bond as fading from 2.81 to 3.14 Å."}, {"member": "MoSi2(110)", "note": "It has 7.1 per nm². From the bottom up, the repeat's layers of atoms around the C are 8 Si + 4 Mo / 8 Si + 4 Mo / 2 C / 6 Si + 3 C + 3 Mo (over 0.8 Å) / 8 Si + 4 Mo / 8 Si + 4 Mo, with 2.3, 1.5, 0.8, 2.2 and 2.3 Å between their mean heights. Those foreign atoms have 4 bonds to each other. The plane there that the fewest bonds between the leads' atoms cross has 74% as many as in the lower crystal, counting a bond as fading from 2.68 to 3.0 Å. In r²SCAN, PBEsol and LAK: a crystal has few channels. Other forms, in r²SCAN: 7.17 (0.02 J/m² higher) and 11 (0.10 J/m² higher).", "r²SCAN": 7.93, "PBEsol": 7.37, "LAK": 9.13}, {"member": "NiAl(110)", "note": "It has 6.9 per nm². From the bottom up, the repeat's layers of atoms around the C are 5 Al + 5 Ni / 5 Al + 5 Ni / 1 C / 4 Al + 4 Ni + 2 C / 1 C / 5 Al + 5 Ni / 5 Al + 5 Ni, with 2.0, 1.4, 0.7, 0.7, 1.3 and 2.0 Å between their mean heights. Those foreign atoms have 3 bonds to each other. The plane there that the fewest bonds between the leads' atoms cross has 81% as many as in the lower crystal, counting a bond as fading from 2.55 to 2.85 Å. Other forms, in r²SCAN: 0.706 (0.08 J/m² higher) and 0.731 (0.10 J/m² higher).", "r²SCAN": 0.729, "PBEsol": 0.713, "LAK": 0.743}, {"member": "NiSi(010)", "note": "It has 7.0 per nm². From the bottom up, the repeat's layers of atoms around the C are 4 Ni + 4 Si / 4 Ni + 4 Si / 4 C + 4 Si / 4 Ni / 4 Ni + 4 Si / 4 Ni + 4 Si, with 1.6, 1.7, 0.6, 1.5 and 1.7 Å between their mean heights. The plane there that the fewest bonds between the leads' atoms cross has 32% as many as in the lower crystal, counting a bond as fading from 2.33 to 2.6 Å. Other forms, in r²SCAN: 2.58 (0.06 J/m² higher) and 2.24 (0.11 J/m² higher).", "r²SCAN": 3.05, "PBEsol": 2.81, "LAK": 3.22}, {"member": "Rh(001)", "note": "It has 6.9 per nm². From the bottom up, the repeat's layers of atoms around the C are 8 Rh / 8 Rh / 8 Rh + 1 C / 8 Rh + 1 C / 8 Rh + 1 C / 8 Rh + 1 C / 8 Rh / 8 Rh, with 1.9, 2.0, 2.0, 2.0, 2.0, 2.0 and 1.9 Å between their mean heights. The plane there that the fewest bonds between the leads' atoms cross has 92% as many as in the lower crystal, counting a bond as fading from 2.77 to 3.09 Å. Other forms, in r²SCAN: 0.261 (0.01 J/m² higher) and 0.221 (0.02 J/m² higher).", "r²SCAN": 0.188, "PBEsol": 0.189, "LAK": 0.187}, {"member": "Rh(111)", "note": "It has 7.1 per nm². From the bottom up, the repeat's layers of atoms around the C are 9 Rh / 9 Rh / 2 C / 9 Rh / 2 C / 9 Rh / 9 Rh, with 2.2, 1.2, 1.2, 1.2, 1.2 and 2.2 Å between their mean heights. The plane there that the fewest bonds between the leads' atoms cross has 72% as many as in the lower crystal, counting a bond as fading from 2.77 to 3.09 Å. Other forms, in r²SCAN: 0.369 (0.01 J/m² higher) and 0.292 (0.05 J/m² higher).", "r²SCAN": 0.38, "PBEsol": 0.378, "LAK": 0.384}, {"member": "RhAl(110)", "note": "It has 8.0 per nm². From the bottom up, the repeat's layers of atoms around the C are 5 Al + 5 Rh / 5 Al + 5 Rh / 5 C + 4 Al + 4 Rh (over 1.1 Å) / 5 Al + 5 Rh / 5 Al + 5 Rh, with 2.1, 2.1, 2.2 and 2.1 Å between their mean heights. Those foreign atoms have 4 bonds to each other. The plane there that the fewest bonds between the leads' atoms cross has 80% as many as in the lower crystal, counting a bond as fading from 2.66 to 2.97 Å. Other forms, in r²SCAN: 1.87 (0.01 J/m² higher) and 3.06 (0.04 J/m² higher).", "r²SCAN": 1.92, "PBEsol": 1.88, "LAK": 2.01}, {"member": "Ru(0001)", "note": "It has 7.0 per nm². From the bottom up, the repeat's layers of atoms around the C are 9 Ru / 9 Ru / 4 C / 9 Ru / 9 Ru, with 2.1, 1.2, 1.2 and 2.1 Å between their mean heights. The plane there that the fewest bonds between the leads' atoms cross has 35% as many as in the lower crystal, counting a bond as fading from 2.72 to 3.04 Å. Other forms, in r²SCAN: 0.48 (0.03 J/m² higher) and 0.49 (0.09 J/m² higher).", "r²SCAN": 0.51, "PBEsol": 0.5, "LAK": 0.526}, {"member": "Ru(10-10)", "note": "It has 6.9 per nm². From the bottom up, the repeat's layers of atoms around the C are 5 Ru / 5 Ru / 5 Ru / 5 Ru / 4 C / 5 Ru / 5 Ru / 5 Ru / 5 Ru, with 0.8, 1.6, 0.8, 1.0, 1.0, 0.8, 1.6 and 0.8 Å between their mean heights. The plane there that the fewest bonds between the leads' atoms cross has 54% as many as in the lower crystal, counting a bond as fading from 2.72 to 3.04 Å. Other forms, in r²SCAN: 0.761 (0.02 J/m² higher) and 0.761 (0.02 J/m² higher).", "r²SCAN": 0.742, "PBEsol": 0.743, "LAK": 0.749}, {"member": "RuAl(110)", "note": "It has 7.9 per nm². From the bottom up, the repeat's layers of atoms around the C are 5 Al + 5 Ru / 5 Al + 5 Ru / 2 C / 4 Al + 4 Ru + 1 C / 2 C / 5 Al + 5 Ru / 5 Al + 5 Ru, with 2.1, 1.4, 0.7, 0.7, 1.5 and 2.1 Å between their mean heights. Those foreign atoms have 3 bonds to each other. The plane there that the fewest bonds between the leads' atoms cross has 82% as many as in the lower crystal, counting a bond as fading from 2.66 to 2.97 Å. Other forms, in r²SCAN: 1.59 (0.05 J/m² higher) and 1.59 (0.06 J/m² higher).", "r²SCAN": 1.71, "PBEsol": 1.63, "LAK": 1.78}, {"member": "Si-terminated CoSi2(111)", "note": "It has 8.2 per nm². From the bottom up, the repeat's layers of atoms around the C are 5 Si / 5 Co / 5 Si / 9 Si + 4 C + 4 Co (over 2.4 Å) / 5 Co + 4 Si + 1 C (over 0.9 Å) / 5 Si / 5 Si / 5 Co, with 0.8, 0.7, 2.4, 2.6, 1.2, 1.5 and 0.8 Å between their mean heights. Those foreign atoms have 4 bonds to each other. The plane there that the fewest bonds between the leads' atoms cross has 93% as many as in the lower crystal, counting a bond as fading from 2.37 to 2.65 Å.", "r²SCAN": 1.02, "PBEsol": 0.991, "LAK": 1.04}, {"member": "Si-terminated NiSi2(111)", "note": "It has 8.0 per nm². From the bottom up, the repeat's layers of atoms around the C are 5 Si / 5 Ni / 5 Si / 8 Si + 5 C + 4 Ni (over 2.1 Å) / 10 Si + 5 Ni (over 1.8 Å), with 0.8, 0.8, 2.5 and 3.3 Å between their mean heights. Those foreign atoms have 4 bonds to each other. The plane there that the fewest bonds between the leads' atoms cross has 63% as many as in the lower crystal, counting a bond as fading from 2.4 to 2.68 Å. Other forms, in r²SCAN: 5 (0.04 J/m² higher).", "r²SCAN": 3.18, "PBEsol": 2.73, "LAK": 3.53}, {"member": "W(001)", "note": "It has 8.3 per nm². From the bottom up, the repeat's layers of atoms around the C are 6 W / 6 W / 6 W + 3 C / 6 W + 2 C / 6 W / 6 W, with 1.6, 1.8, 1.9, 1.7 and 1.6 Å between their mean heights. The plane there that the fewest bonds between the leads' atoms cross has 48% as many as in the lower crystal, counting a bond as fading from 2.83 to 3.16 Å. Other forms, in r²SCAN: 1.47 (0.01 J/m² higher) and 1.45 (0.02 J/m² higher).", "r²SCAN": 1.41, "PBEsol": 1.32, "LAK": 1.45, "PBEsol+SOC": 1.62}, {"member": "W(110)", "note": "It has 7.0 per nm². From the bottom up, the repeat's layers of atoms around the C are 8 W / 8 W / 4 C / 8 W / 8 W, with 2.3, 1.3, 1.3 and 2.3 Å between their mean heights. The plane there that the fewest bonds between the leads' atoms cross has 49% as many as in the lower crystal, counting a bond as fading from 2.83 to 3.16 Å. Other forms, in r²SCAN: 1.04 (0.04 J/m² higher) and 1.24 (0.09 J/m² higher)."}, {"member": "WSi2(110)", "note": "It has 7.1 per nm². From the bottom up, the repeat's layers of atoms around the C are 8 Si + 4 W / 8 Si + 4 W / 6 Si + 3 C + 3 W (over 0.7 Å) / 2 C / 8 Si + 4 W / 8 Si + 4 W, with 2.3, 2.2, 0.8, 1.6 and 2.3 Å between their mean heights. Those foreign atoms have 4 bonds to each other. The plane there that the fewest bonds between the leads' atoms cross has 74% as many as in the lower crystal, counting a bond as fading from 2.69 to 3.0 Å. In r²SCAN, PBEsol, LAK and PBEsol+SOC: a crystal has few channels. Other forms, in r²SCAN: 6.32 (0.03 J/m² higher) and 7.11 (0.04 J/m² higher).", "r²SCAN": 6.69, "PBEsol": 6.06, "LAK": 7.27, "PBEsol+SOC": 5.94}]}, {"quantity": "the least work of separation that was found, with the foreign atoms free to take either face, in J/m²", "methods_and_checks": ["Plane-wave DFT, at 0 K, with the other methods as single points. A join with foreign atoms is in the lowest form that was found with the conductors' faces free to rearrange, and not as a process would leave it. Leads of one conductor are aligned or twinned, so their clean join has no ordinary grain boundary and little or no resistance, whereas two conductors' has its own. Its values can differ twofold between nearly tied forms, or between repeats. The work of separation is the least that was found for a cut at the join, with the foreign atoms free to take any place on either face, so a fast crack may need more. The leads' atoms only relax after each such move, though that can rebuild a face. None comes from or goes to the bulk on parting, so the faces keep any vacancies of the join. Works of adhesion missed our lab check, on 12 similar pairs, nearly all with Cu. Clean cells at 0 K differed from the measurements, most of which were made hot, by 99% of their size on average (10 too high)."], "members": [{"member": "Cu(001)", "note": "It has 7.0 per nm². From the bottom up, the repeat's layers of atoms around the C are 9 Cu / 9 Cu / 7 Cu + 4 C / 9 Cu / 9 Cu, with 1.8, 1.8, 1.8 and 1.8 Å between their mean heights. Those foreign atoms have 3 bonds to each other. The plane there that the fewest bonds between the leads' atoms cross has 77% as many as in the lower crystal, counting a bond as fading from 2.6 to 2.91 Å.", "r²SCAN": 2.55, "PBEsol": 2.89, "RPBE": 1.59}, {"member": "Cu(111)", "note": "It has 7.5 per nm². From the bottom up, the repeat's layers of atoms around the C are 12 Cu / 12 Cu / 10 Cu + 5 C (over 1.3 Å) / 12 Cu / 12 Cu, with 2.1, 2.1, 2.2 and 2.1 Å between their mean heights. Those foreign atoms have 4 bonds to each other. The plane there that the fewest bonds between the leads' atoms cross has 76% as many as in the lower crystal, counting a bond as fading from 2.6 to 2.91 Å.", "r²SCAN": 2.4, "PBEsol": 2.69, "RPBE": 1.56}, {"member": "Al(111)", "note": "It has 8.0 per nm². From the bottom up, the repeat's layers of atoms around the C are 9 Al / 9 Al / 5 C / 9 Al / 9 Al, with 2.3, 1.2, 1.2 and 2.3 Å between their mean heights. The plane there that the fewest bonds between the leads' atoms cross has 86% as many as in the lower crystal, counting a bond as fading from 2.91 to 3.25 Å. On parting, 11 Al of the leads moved by over 1 Å (up to 3.2), and the work includes whatever that rebuilding gains.", "r²SCAN": 2.09, "PBEsol": 2.36, "RPBE": 1.7}, {"member": "Al-terminated CuAl2(110)", "note": "It has 8.2 per nm². From the bottom up, the repeat's layers of atoms around the C are 3 Al / 6 Cu + 3 Al (over 1.1 Å) / 5 Al + 2 C + 1 Cu (over 1.2 Å) / 5 Al + 3 C (over 0.8 Å) / 1 Cu / 3 Al / 6 Cu + 3 Al (over 1.2 Å), with 1.1, 2.1, 1.6, 1.1, 0.6 and 1.1 Å between their mean heights. The plane there that the fewest bonds between the leads' atoms cross has 53% as many as in the lower crystal, counting a bond as fading from 2.63 to 2.94 Å. On parting, 6 Al of the leads moved by over 1 Å (up to 2.4), and the work includes whatever that rebuilding gains.", "r²SCAN": 2.11, "PBEsol": 2.29, "RPBE": 1.62}, {"member": "Al3Sc(111)", "note": "It has 8.1 per nm². From the bottom up, the repeat's layers of atoms around the C are 9 Al + 3 Sc / 9 Al + 3 Sc / 7 C / 9 Al + 3 Sc / 9 Al + 3 Sc, with 2.5, 1.2, 1.2 and 2.5 Å between their mean heights. The plane there that the fewest bonds between the leads' atoms cross has 85% as many as in the lower crystal, counting a bond as fading from 2.98 to 3.32 Å.", "r²SCAN": 2.31, "PBEsol": 2.43, "RPBE": 1.92}, {"member": "C54 TiSi2(001)", "note": "It has 6.8 per nm². From the bottom up, the repeat's layers of atoms around the C are 6 Si + 3 Ti / 6 Si + 3 Ti / 3 C / 1 C / 6 Si + 3 Ti / 6 Si + 3 Ti, with 2.2, 0.9, 0.7, 0.9 and 2.2 Å between their mean heights. The plane there that the fewest bonds between the leads' atoms cross has 7% as many as in the lower crystal, counting a bond as fading from 2.62 to 2.93 Å.", "r²SCAN": 2.08, "PBEsol": 2.46, "RPBE": 1.69}, {"member": "Co(0001)"}, {"member": "CoAl(110)"}, {"member": "CoSi(001)", "note": "It has 7.8 per nm². From the bottom up, the repeat's layers of atoms around the C are 4 Co + 4 Si / 4 Co + 4 Si / 4 Co + 4 Si / 6 Co + 6 Si + 4 C (over 1.1 Å) / 3 Co + 3 Si + 2 C / 4 Co + 4 Si / 4 Co + 4 Si / 4 Co + 4 Si, with 1.4, 0.9, 1.8, 1.7, 0.9, 1.3 and 0.9 Å between their mean heights. Those foreign atoms have 5 bonds to each other. The plane there that the fewest bonds between the leads' atoms cross has 66% as many as in the lower crystal, counting a bond as fading from 2.36 to 2.64 Å.", "r²SCAN": 2.78, "PBEsol": 3.33, "RPBE": 2.31}, {"member": "Ir(001)", "note": "It has 6.8 per nm². From the bottom up, the repeat's layers of atoms around the C are 8 Ir / 8 Ir / 6 Ir + 4 C (over 1.0 Å) / 8 Ir / 8 Ir, with 1.9, 1.9, 1.9 and 1.9 Å between their mean heights. Those foreign atoms have 3 bonds to each other. The plane there that the fewest bonds between the leads' atoms cross has 75% as many as in the lower crystal, counting a bond as fading from 2.8 to 3.13 Å.", "r²SCAN": 4.4, "PBEsol": 4.79, "RPBE": 3.52}, {"member": "Ir(111)", "note": "It has 6.9 per nm². From the bottom up, the repeat's layers of atoms around the C are 9 Ir / 9 Ir / 4 C / 9 Ir / 9 Ir, with 2.2, 1.4, 1.4 and 2.2 Å between their mean heights. The plane there that the fewest bonds between the leads' atoms cross has 33% as many as in the lower crystal, counting a bond as fading from 2.8 to 3.13 Å.", "r²SCAN": 3.53, "PBEsol": 3.88, "RPBE": 2.69}, {"member": "IrAl(110)", "note": "It has 7.9 per nm². From the bottom up, the repeat's layers of atoms around the C are 5 Al + 5 Ir / 5 Ir + 4 Al / 5 C + 4 Al + 3 Ir (over 1.5 Å) / 5 Al + 5 Ir / 5 Al + 5 Ir, with 2.1, 2.0, 2.2 and 2.1 Å between their mean heights. Those foreign atoms have 4 bonds to each other. The plane there that the fewest bonds between the leads' atoms cross has 73% as many as in the lower crystal, counting a bond as fading from 2.67 to 2.98 Å. On parting, 1 Al of the leads moved by over 1 Å (up to 2.9), and the work includes whatever that rebuilding gains.", "r²SCAN": 2.98, "PBEsol": 3.21, "RPBE": 2.31}, {"member": "Mo(001)", "note": "It has 6.7 per nm². From the bottom up, the repeat's layers of atoms around the C are 6 Mo / 6 Mo / 6 Mo + 3 C / 6 Mo + 1 C / 6 Mo / 6 Mo, with 1.5, 1.8, 1.9, 1.6 and 1.6 Å between their mean heights. The plane there that the fewest bonds between the leads' atoms cross has 60% as many as in the lower crystal, counting a bond as fading from 2.81 to 3.14 Å.", "r²SCAN": 4.49, "PBEsol": 4.83, "RPBE": 3.85}, {"member": "Mo(110)", "note": "It has 7.1 per nm². From the bottom up, the repeat's layers of atoms around the C are 8 Mo / 8 Mo / 4 C / 8 Mo / 8 Mo, with 2.3, 1.3, 1.3 and 2.3 Å between their mean heights. The plane there that the fewest bonds between the leads' atoms cross has 41% as many as in the lower crystal, counting a bond as fading from 2.81 to 3.14 Å.", "r²SCAN": 5.27, "PBEsol": 5.66, "RPBE": 4.55}, {"member": "MoSi2(110)", "note": "It has 7.1 per nm². From the bottom up, the repeat's layers of atoms around the C are 8 Si + 4 Mo / 8 Si + 4 Mo / 2 C / 6 Si + 3 C + 3 Mo (over 0.8 Å) / 8 Si + 4 Mo / 8 Si + 4 Mo, with 2.3, 1.5, 0.8, 2.2 and 2.3 Å between their mean heights. Those foreign atoms have 4 bonds to each other. The plane there that the fewest bonds between the leads' atoms cross has 74% as many as in the lower crystal, counting a bond as fading from 2.68 to 3.0 Å.", "r²SCAN": 3.1, "PBEsol": 3.52, "RPBE": 2.64}, {"member": "NiAl(110)", "note": "It has 6.9 per nm². From the bottom up, the repeat's layers of atoms around the C are 5 Al + 5 Ni / 5 Al + 5 Ni / 1 C / 4 Al + 4 Ni + 2 C / 1 C / 5 Al + 5 Ni / 5 Al + 5 Ni, with 2.0, 1.4, 0.7, 0.7, 1.3 and 2.0 Å between their mean heights. Those foreign atoms have 3 bonds to each other. The plane there that the fewest bonds between the leads' atoms cross has 81% as many as in the lower crystal, counting a bond as fading from 2.55 to 2.85 Å.", "r²SCAN": 2.63, "PBEsol": 2.84, "RPBE": 2.11}, {"member": "NiSi(010)", "note": "It has 7.0 per nm². From the bottom up, the repeat's layers of atoms around the C are 4 Ni + 4 Si / 4 Ni + 4 Si / 4 C + 4 Si / 4 Ni / 4 Ni + 4 Si / 4 Ni + 4 Si, with 1.6, 1.7, 0.6, 1.5 and 1.7 Å between their mean heights. The plane there that the fewest bonds between the leads' atoms cross has 32% as many as in the lower crystal, counting a bond as fading from 2.33 to 2.6 Å.", "r²SCAN": 2.44, "PBEsol": 2.68, "RPBE": 1.89}, {"member": "Rh(001)", "note": "It has 6.9 per nm². From the bottom up, the repeat's layers of atoms around the C are 8 Rh / 8 Rh / 8 Rh + 1 C / 8 Rh + 1 C / 8 Rh + 1 C / 8 Rh + 1 C / 8 Rh / 8 Rh, with 1.9, 2.0, 2.0, 2.0, 2.0, 2.0 and 1.9 Å between their mean heights. The plane there that the fewest bonds between the leads' atoms cross has 92% as many as in the lower crystal, counting a bond as fading from 2.77 to 3.09 Å.", "r²SCAN": 3.75, "PBEsol": 4.12, "RPBE": 2.99}, {"member": "Rh(111)", "note": "It has 7.1 per nm². From the bottom up, the repeat's layers of atoms around the C are 9 Rh / 9 Rh / 2 C / 9 Rh / 2 C / 9 Rh / 9 Rh, with 2.2, 1.2, 1.2, 1.2, 1.2 and 2.2 Å between their mean heights. The plane there that the fewest bonds between the leads' atoms cross has 72% as many as in the lower crystal, counting a bond as fading from 2.77 to 3.09 Å.", "r²SCAN": 3.78, "PBEsol": 4.25, "RPBE": 3.02}, {"member": "RhAl(110)", "note": "It has 8.0 per nm². From the bottom up, the repeat's layers of atoms around the C are 5 Al + 5 Rh / 5 Al + 5 Rh / 5 C + 4 Al + 4 Rh (over 1.1 Å) / 5 Al + 5 Rh / 5 Al + 5 Rh, with 2.1, 2.1, 2.2 and 2.1 Å between their mean heights. Those foreign atoms have 4 bonds to each other. The plane there that the fewest bonds between the leads' atoms cross has 80% as many as in the lower crystal, counting a bond as fading from 2.66 to 2.97 Å.", "r²SCAN": 2.56, "PBEsol": 2.89, "RPBE": 1.98}, {"member": "Ru(0001)", "note": "It has 7.0 per nm². From the bottom up, the repeat's layers of atoms around the C are 9 Ru / 9 Ru / 4 C / 9 Ru / 9 Ru, with 2.1, 1.2, 1.2 and 2.1 Å between their mean heights. The plane there that the fewest bonds between the leads' atoms cross has 35% as many as in the lower crystal, counting a bond as fading from 2.72 to 3.04 Å.", "r²SCAN": 4.66, "PBEsol": 5.2, "RPBE": 3.9}, {"member": "Ru(10-10)", "note": "It has 6.9 per nm². From the bottom up, the repeat's layers of atoms around the C are 5 Ru / 5 Ru / 5 Ru / 5 Ru / 4 C / 5 Ru / 5 Ru / 5 Ru / 5 Ru, with 0.8, 1.6, 0.8, 1.0, 1.0, 0.8, 1.6 and 0.8 Å between their mean heights. The plane there that the fewest bonds between the leads' atoms cross has 54% as many as in the lower crystal, counting a bond as fading from 2.72 to 3.04 Å.", "r²SCAN": 5.03, "PBEsol": 5.51, "RPBE": 4.21}, {"member": "RuAl(110)", "note": "It has 7.9 per nm². From the bottom up, the repeat's layers of atoms around the C are 5 Al + 5 Ru / 5 Al + 5 Ru / 2 C / 4 Al + 4 Ru + 1 C / 2 C / 5 Al + 5 Ru / 5 Al + 5 Ru, with 2.1, 1.4, 0.7, 0.7, 1.5 and 2.1 Å between their mean heights. Those foreign atoms have 3 bonds to each other. The plane there that the fewest bonds between the leads' atoms cross has 82% as many as in the lower crystal, counting a bond as fading from 2.66 to 2.97 Å.", "r²SCAN": 4.15, "PBEsol": 4.43, "RPBE": 3.43}, {"member": "Si-terminated CoSi2(111)", "note": "It has 8.2 per nm². From the bottom up, the repeat's layers of atoms around the C are 5 Si / 5 Co / 5 Si / 9 Si + 4 C + 4 Co (over 2.4 Å) / 5 Co + 4 Si + 1 C (over 0.9 Å) / 5 Si / 5 Si / 5 Co, with 0.8, 0.7, 2.4, 2.6, 1.2, 1.5 and 0.8 Å between their mean heights. Those foreign atoms have 4 bonds to each other. The plane there that the fewest bonds between the leads' atoms cross has 93% as many as in the lower crystal, counting a bond as fading from 2.37 to 2.65 Å.", "r²SCAN": 2.79, "PBEsol": 2.9, "RPBE": 2.11}, {"member": "Si-terminated NiSi2(111)", "note": "It has 8.0 per nm². From the bottom up, the repeat's layers of atoms around the C are 5 Si / 5 Ni / 5 Si / 8 Si + 5 C + 4 Ni (over 2.1 Å) / 10 Si + 5 Ni (over 1.8 Å), with 0.8, 0.8, 2.5 and 3.3 Å between their mean heights. Those foreign atoms have 4 bonds to each other. The plane there that the fewest bonds between the leads' atoms cross has 63% as many as in the lower crystal, counting a bond as fading from 2.4 to 2.68 Å.", "r²SCAN": 2.04, "PBEsol": 2.15, "RPBE": 1.54}, {"member": "W(001)", "note": "It has 8.3 per nm². From the bottom up, the repeat's layers of atoms around the C are 6 W / 6 W / 6 W + 3 C / 6 W + 2 C / 6 W / 6 W, with 1.6, 1.8, 1.9, 1.7 and 1.6 Å between their mean heights. The plane there that the fewest bonds between the leads' atoms cross has 48% as many as in the lower crystal, counting a bond as fading from 2.83 to 3.16 Å.", "r²SCAN": 4.71, "PBEsol": 5.02, "RPBE": 4.07}, {"member": "W(110)", "note": "It has 7.0 per nm². From the bottom up, the repeat's layers of atoms around the C are 8 W / 8 W / 4 C / 8 W / 8 W, with 2.3, 1.3, 1.3 and 2.3 Å between their mean heights. The plane there that the fewest bonds between the leads' atoms cross has 49% as many as in the lower crystal, counting a bond as fading from 2.83 to 3.16 Å.", "r²SCAN": 5.38, "PBEsol": 5.75, "RPBE": 4.67}, {"member": "WSi2(110)", "note": "It has 7.1 per nm². From the bottom up, the repeat's layers of atoms around the C are 8 Si + 4 W / 8 Si + 4 W / 6 Si + 3 C + 3 W (over 0.7 Å) / 2 C / 8 Si + 4 W / 8 Si + 4 W, with 2.3, 2.2, 0.8, 1.6 and 2.3 Å between their mean heights. Those foreign atoms have 4 bonds to each other. The plane there that the fewest bonds between the leads' atoms cross has 74% as many as in the lower crystal, counting a bond as fading from 2.69 to 3.0 Å. On parting, 1 Si of the leads moved by over 1 Å (up to 2.2), and the work includes whatever that rebuilding gains.", "r²SCAN": 3.38, "PBEsol": 3.77, "RPBE": 2.86}]}]}